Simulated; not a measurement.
{"formula": "TmTaO4", "space_group": "P2/c", "property": "band gap under pressure", "method": {"name": "r²SCAN, from cells of slightly less and more volume with the shape and atoms relaxed, at 0 K", "program": "our DFT code", "known_error": "In our tests of r²SCAN on nine mostly stiff crystals without moments, the gap's dE/d ln V was on average 1.0 eV from the measured one and its dE/dP 7 meV per GPa, though a soft crystal's error per GPa can be many times that; none of those tests used our PAW files with 4f in the core."}, "notes": ["The slopes leave out spin–orbit coupling, which can change them.", "The remaining notes are on the crystal's structure and ground state.", "Tm is calculated as trivalent, with its 4f electrons held in the core, so their moment and levels are left out. Its PAW file is pslibrary's, regenerated with an added f projector that was set by agreement with VASP.", "Tm's empty 4f level may really lie below the conduction band, and narrow the gap.", "The gap in r²SCAN is usually too narrow, unless a real 4f level lies inside it.", "The ground state's values with spin–orbit coupling are our DFT code's without it, plus the changes that VASP finds in r²SCAN, since our DFT code can't add it with our PAW files that hold 4f electrons in the core."], "caution": "Some of these results are doubtful; see the notes after them.", "structure": {"cell": {"a": 5.058, "b": 5.388, "c": 5.244, "beta": 96.21}, "sites": [["Tm", "2e", 0, 0.2339, 0.25], ["Ta", "2f", 0.5, 0.6988, 0.25], ["O", "4g", 0.2485, 0.0793, 0.5942], ["O", "4g", 0.2647, 0.437, 0.9923]], "relaxed_in": "r²SCAN", "starting_structure": "a calculated one from the Materials Project"}, "values": {"gap_slope_with_pressure_meV_per_GPa": null, "gap_slope_with_log_volume_eV": null, "least_direct_gap_slope_with_log_volume_eV": null, "hydrostatic_bulk_modulus_GPa": 148}, "ground_state": {"method": "r²SCAN", "program": "our DFT code", "energy_above_hull_meV_per_atom": 0, "band_gap_eV": 4.6, "band_gap_with_spin_orbit_eV": 4.54, "magnetic_order_without_4f_moments": "none"}, "notes_on_the_results": {"notes": ["With 2% less and more volume (steps of 0.02 in ln V), and the shape and atoms relaxed, the pressure changes by +3.28 and −2.65 GPa, which is a bulk modulus of 148 GPa. Each 1% of volume changes a by 0.20%, b by 0.61% and c by 0.19%, and the angles too.", "The r²SCAN gap changes by −6 meV when squeezed and by +31 meV when stretched. Those make no single slope. The squeezed side alone gives a dE/d ln V of 0.32 eV and the stretched side 1.56, and neither counts as a result.", "The least direct gap changes by −1 meV when squeezed and by +12 meV when stretched. Those make no single slope. The squeezed side alone gives a dE/d ln V of 0.04 eV and the stretched side 0.60, and neither counts as a result."]}, "run_times": {"this_property": ["Our DFT code, r²SCAN relaxation in a fixed cell, 9 runs (12 atoms, 280 k-points): from 12 s (2 steps) to 22 s (5 steps) on 16 vCPUs (AMD EPYC), summing to 2.8 min.", "Our DFT code, r²SCAN single point with band energies, 3 runs (12 atoms, 72 k-points): from 19 s (bands at 87 k-points) to 43 s (bands at 83 k-points) on 4 vCPUs (AMD EPYC), summing to 1.7 min.", "Together these used 52 vCPU-minutes."]}}